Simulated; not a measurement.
{"formula": "NaPd(SO4)2", "space_group": "C2/m", "property": "Bader charges", "method": {"name": "r²SCAN, with Bader's analysis of the density", "program": "our DFT code", "known_error": "In our tests on over 100 crystals, our DFT code's and VASP's mean charges of an element differed by 0.01 e in the median, and by about 0.3 e at most, in perchlorates, where our DFT code's match a calculation with all the electrons."}, "notes": ["Sites are numbered by element in the order of the structure's list, and are given only where an element's atoms differ by 0.05 e or more.", "A Bader charge is not an oxidation state: in a salt it's usually smaller, and in an alloy it also counts how the atoms share the space.", "Our own script averages the atoms' charges, and gives any maximum of the density on a bond between two like atoms of a non-metal or metalloid to those atoms.", "The remaining notes are on the crystal's structure and ground state.", "r²SCAN can choose the wrong magnetic order, or give one to a crystal that really has none."], "caution": "The crystal's structure or ground state is in some doubt; see the notes after the results.", "values": {"mean_charges_e": {"Na": 0.92, "Pd": 1.46, "S": 4.05, "O": -1.31}, "charges_of_unlike_sites_e": {"O1": -1.34, "O2": -1.38, "O3": -1.26}, "mean_basin_volumes_Å3": {"Na": 9.0, "Pd": 12.4, "S": 3.7, "O": 15.1}}, "structure": {"cell": {"a": 8.28, "b": 5.156, "c": 7.108, "beta": 91.53}, "sites": [["Na", "2a", 0, 0, 0], ["Pd", "2c", 0, 0, 0.5], ["S", "4i", 0.361, 0, 0.2842], ["O", "4i", 0.2659, 0, 0.4534], ["O", "4i", 0.274, 0, 0.106], ["O", "8j", 0.0285, 0.2635, 0.7129]], "relaxed_in": "r²SCAN", "starting_structure": "a calculated one from the Alexandria database"}, "ground_state": {"method": "r²SCAN", "program": "our DFT code", "energy_above_hull_meV_per_atom": 2, "magnetic_order": "antiferromagnetic"}, "notes_on_the_results": {"notes": ["The remaining notes are on the crystal's structure and ground state.", "Without a U, the gap in r²SCAN of a compound with moments on an open d shell can be several times too narrow."]}, "run_times": {"this_property": ["Our DFT code, r²SCAN single point with Bader charges (24 atoms, 144 k-points, spin-polarised): 45 s on 16 vCPUs (Intel Xeon)."]}}